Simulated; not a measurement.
{"formula": "Nb", "space_group": "Im-3m", "property": "the elastic constants, and the bulk, shear and Young's moduli", "method": {"name": "small strains, starting from the crystal as relaxed in rev-vdW-DF2", "program": "VASP 6.6.1", "run_in": "rev-vdW-DF2", "as_run": ["VASP strained the relaxed crystal, in rev-vdW-DF2."], "in_general": "The cell is strained slightly along each independent direction, its atoms are relaxed, and the elastic constants are read from the stresses, in the ground state's own method and magnetic order. The moduli are Hill's means for a dense polycrystal at 0 K. They say how a perfect crystal gives at first, and nothing of when it yields or breaks. Our DFT code, VASP or ABINIT gives the forces and stresses, and our own scripts fit the constants to them. Outside our DFT code they also relax the atoms, and they correct VASP's stress for its cutoff."}, "notes": ["VASP strained the relaxed crystal, in rev-vdW-DF2."], "caution": "Some of these results are doubtful; see the notes after them.", "structure": {"cell": {"a": 3.291}, "sites": [["Nb", "2a", 0, 0, 0]], "relaxed_in": "rev-vdW-DF2", "starting_structure": "a measured one from the Crystallography Open Database"}, "values": {"bulk_modulus_in_GPa": 177, "shear_modulus_in_GPa": 24, "Young's_modulus_in_GPa": 68}, "notes_on_the_results": {"notes": ["Elastic constants in GPa (atoms relaxed under strains of about 2%): C₁₁ = 248, C₁₂ = 142, C₄₄ = 13.1.", "A polycrystal, by Hill's mean: bulk modulus 177 GPa, shear modulus 23.8 GPa, Young's modulus 68.5 GPa, Poisson's ratio 0.44. The crystal is so anisotropic that the mean is only a rough guide, since Reuss's and Voigt's bounds put the shear modulus between 18.7 and 29.0 GPa."]}, "run_times": {"this_calculation": ["The learned potential PET-OMat, finite-difference Hessian to precondition DFT's relaxation, 2 runs (1 atom): 1 s each on 4 vCPUs (AMD EPYC).", "VASP, rev-vdW-DF2 relaxation in a fixed cell for the elastic constants, 2 runs (1 atom, 29×29×29 k-mesh, 1 step): 93 to 98 s each on 16 vCPUs.", "Together these used 51 vCPU-minutes."]}}